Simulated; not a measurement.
{"formula": "Fe3O4", "space_group": "Fd-3m", "property": "the optical frequencies, with the atoms that move in each", "method": {"name": "lattice dynamics at Γ, starting from the crystal as relaxed in B3LYP", "program": "Our DFT code for the ground state", "in_general": "The harmonic frequencies at the zone centre of the primitive cell are calculated in the ground state's own method and magnetic order, for a metal or an insulator. They leave out the longitudinal shift, anharmonicity and the rest of the zone, so they can't show that a crystal is stable. Against 15 or more crystals' measurements, r²SCAN's and HSE06's highest frequency was typically 2 or 3% off, more if soft. Our DFT code gives the force constants, or VASP the forces on displaced atoms, from which our own scripts take them. The scripts impose the crystal's symmetry and the acoustic sum rule, and find the modes."}, "structure": {"origin_choice": 2, "cell": {"a": 8.477}, "sites": [["Fe", "8a", 0.125, 0.125, 0.125], ["Fe", "16d", 0.5, 0.5, 0.5], ["O", "32e", 0.2544, 0.2544, 0.2544]], "relaxed_in": "B3LYP", "starting_structure": "a measured one from the Crystallography Open Database"}, "values": {"lowest_optical_vibration_at_Γ_in_cm⁻¹": null, "highest_vibration_at_Γ_without_the_longitudinal_shift_in_cm⁻¹": null}, "notes_on_the_results": {"notes": ["Optical vibrations: no result. Its electrons found their state only from a start with a U, so the response's own runs could settle in another."]}}